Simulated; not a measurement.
{"formula": "Cu2Au", "space_group": "Pnma", "property": "plasma frequency and Fermi velocity", "method": {"name": "r²SCAN", "program": "The DFT code and BoltzTraP2 26.3.1", "known_error": "In our tests on 28 metals, its plasma frequencies missed the measured ones by 13% in the median and were mostly too high, most of all in the magnets Fe and FeSn, at 1.7 and 2.6 times the measured."}, "notes": ["BoltzTraP2 interpolated the bands from 1443 irreducible k-points. The sums over the Fermi surface are at 300 K, without spin–orbit coupling. The plasma frequency is Drude's, unscreened. All electrons are taken to have one mean free path λ, which isn't calculated. Correlations that make electrons heavier are left out."], "structure": {"cell": {"a": 5.336, "b": 3.82, "c": 7.993}, "sites": [["Cu", "4c", 0.1121, 0.25, 0.2464], ["Cu", "4c", 0.1282, 0.25, 0.9207], ["Au", "4c", 0.1384, 0.25, 0.5923]], "relaxed_in": "r²SCAN", "starting_structure": "a calculated one from the Alexandria database"}, "values": {"plasma_frequency_eV": 7.53, "rms_fermi_velocity_1e5_m_per_s": 10.2, "resistivity_times_mean_free_path_1e-16_ohm_m2": 9.37, "lowest_plasma_frequency_eV": 6.92, "highest_plasma_frequency_eV": 8.14, "resistivity_times_mean_free_path_along_best_axis_1e-16_ohm_m2": 8.41, "resistivity_times_mean_free_path_along_worst_axis_1e-16_ohm_m2": 10.9}, "ground_state": {"method": "r²SCAN", "program": "dft", "energy_above_hull_meV_per_atom": 8, "magnetic_order": "none"}, "notes_on_the_results": {"notes": ["The plasma frequency is 8.14 eV along c, 7.50 along b and 6.92 along a, with a root mean square of 7.53. On their own k-mesh, these sums have 0.28 states per eV and atom at the Fermi level.", "The resistivity times λ is 8.41 × 10⁻¹⁶ Ω m² along c, 9.16 along b and 10.9 along a, with a harmonic mean of 9.37."]}, "run_times": {"this_property": ["r²SCAN single point with band energies, 9 runs (12 atoms, 288 k-points): from 8 s (bands at 90 k-points) to 44 s (bands at 320 k-points) on 16 vCPUs, summing to 3.4 min.", "BoltzTraP2, band interpolation and Boltzmann transport, 4 runs (12 atoms, 8 bands): from 11 s (224 irreducible k-points) to 21 s (1,443 irreducible k-points) on 4 vCPUs (AMD EPYC), summing to 58 s.", "Together these used 59 vCPU-minutes."]}}